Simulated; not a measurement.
{"formula": "Sr4Ti3MoO12", "space_group": "C2/m", "property": "effective masses", "method": {"name": "r²SCAN+U without spin–orbit coupling or phonons, as the bare bands' conductivity masses, averaged over each edge's carriers at 300 K", "program": "The DFT code and BoltzTraP2 26.3.1", "known_error": "We have no test on magnets, whose masses depend strongly on the functional and the U."}, "notes": ["A carrier's mass is the harmonic mean over directions.", "The distance to the next band is the least at one k-point, among the states within 0.1 eV of the edge.", "The masses are averaged over magnetic domains.", "The moments are held in their order, which a real crystal may have lost at 300 K. Another order, even of nearly the same energy, can halve or double a heavy mass.", "The calculated cell is nearly 8 copies of a smaller one. That folds the bands, so the next band can be the same one, brought from another wavevector.", "These masses can depend strongly on the U, and with the same U two codes differed by a quarter in one of our tests. Real carriers in such a crystal may hop as small polarons, which are left out.", "The remaining notes are on the crystal's structure and ground state.", "The gap in r²SCAN+U may be too narrow, but a U on Mo or W can also open a gap in a crystal that is really a metal.", "r²SCAN+U can choose the wrong magnetic order, or give one to a crystal that really has none.", "With a U, an order of the d orbitals can distort a crystal far more than it really does."], "structure": {"cell": {"a": 7.919, "b": 11.104, "c": 6.819, "beta": 125.48}, "sites": [["Sr", "2a", 0, 0, 0], ["Sr", "2b", 0, 0.5, 0], ["Sr", "4f", 0.25, 0.25, 0.5], ["Ti", "2c", 0, 0, 0.5], ["Ti", "4e", 0.25, 0.25, 0], ["Mo", "2d", 0, 0.5, 0.5], ["O", "4g", 0, 0.2405, 0], ["O", "4i", 0.2317, 0, 0.4801], ["O", "8j", 0.1159, 0.3739, 0.7519], ["O", "8j", 0.1356, 0.1261, 0.7519]], "relaxed_in": "r²SCAN+U (U = 1.4 eV on Ti and 2.7 eV on Mo)", "starting_structure": "a calculated one from the Alexandria database"}, "values": {"electron_mass_mₑ": 0.75, "electron_masses_by_direction_mₑ": {"along b": 0.51, "normal to the ab plane": 0.52, "along a": 9.8}, "electron_density_of_states_mass_mₑ": 1.3, "effective_density_of_conduction_states_at_300_K_per_cm3": 3.6e+19, "distance_to_the_next_conduction_band_of_its_spin_eV": 0.61, "hole_mass_mₑ": 2.8, "hole_masses_by_direction_mₑ": {"normal to the ab plane": 2.5, "along b": 2.6, "along a": 3.6}, "hole_density_of_states_mass_mₑ": 8.1, "effective_density_of_valence_states_at_300_K_per_cm3": 5.8e+20, "distance_to_the_next_valence_band_of_its_spin_eV": 0.01}, "ground_state": {"method": "r²SCAN+U", "program": "dft", "energy_above_hull_meV_per_atom": 7, "magnetic_order": "antiferromagnetic"}, "notes_on_the_results": {"notes": ["The remaining notes are on the crystal's structure and ground state.", "The crystal's relaxation began in space group Im-3m with 20 atoms in the primitive cell, and didn't keep that symmetry."]}, "run_times": {"this_property": ["r²SCAN+U single point with band energies, 6 runs (40 atoms, 90 k-points, spin-polarised): from 82 s (bands at 56 k-points) to 6.0 min (bands at 320 k-points) on 16 vCPUs (AMD EPYC), summing to 22 min.", "BoltzTraP2, band interpolation and Boltzmann transport (40 atoms, 6 bands, 715 irreducible k-points): 29 s on 4 vCPUs (AMD EPYC).", "Together these used 6.0 vCPU-hours."]}}